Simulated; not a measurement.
{"formula": "Sc6Pd2Si", "space_group": "P-62m", "property": "plasma frequency and Fermi velocity", "method": {"name": "r²SCAN", "program": "The DFT code and BoltzTraP2 26.3.1", "known_error": "In our tests on 28 metals, its plasma frequencies missed the measured ones by 13% in the median and were mostly too high, most of all in the magnets Fe and FeSn, at 1.7 and 2.6 times the measured."}, "notes": ["BoltzTraP2 interpolated the bands from 147 irreducible k-points. The sums over the Fermi surface are at 300 K, without spin–orbit coupling. The plasma frequency is Drude's, unscreened. All electrons are taken to have one mean free path λ, which isn't calculated. Correlations that make electrons heavier are left out.", "These are the figures of the magnetic order that is given, and can change much with that order.", "The remaining notes are on the crystal's structure and ground state.", "r²SCAN can give a metal moments that are too large, or that the real one lacks, and can choose the wrong order."], "values": {"plasma_frequency_eV": 1.3, "rms_fermi_velocity_1e5_m_per_s": 1.85, "resistivity_times_mean_free_path_1e-16_ohm_m2": 56.0, "lowest_plasma_frequency_eV": 1.21, "highest_plasma_frequency_eV": 1.47, "resistivity_times_mean_free_path_along_best_axis_1e-16_ohm_m2": 44.6, "resistivity_times_mean_free_path_along_worst_axis_1e-16_ohm_m2": 64.2}, "structure": {"cell": {"a": 7.228, "c": 4.086}, "sites": [["Sc", "3f", 0.2588, 0, 0], ["Sc", "3g", 0.6002, 0, 0.5], ["Pd", "2c", "1/3", "2/3", 0], ["Si", "1b", 0, 0, 0.5]], "relaxed_in": "r²SCAN", "starting_structure": "a calculated one from the Open Quantum Materials Database"}, "ground_state": {"method": "r²SCAN", "program": "dft", "energy_above_hull_meV_per_atom": 92, "magnetic_order": "antiferromagnetic"}, "notes_on_the_results": {"notes": ["The plasma frequency is 1.21 eV in the ab plane and 1.47 along c, with a root mean square of 1.30. On their own k-mesh, these sums have 0.39 states per eV and atom at the Fermi level.", "The resistivity times λ is 64.2 × 10⁻¹⁶ Ω m² in the ab plane and 44.6 along c, with a harmonic mean of 56.0."]}, "run_times": {"this_property": ["r²SCAN single point with band energies, 5 runs (18 atoms, 294 k-points, spin-polarised): from 59 s (bands at 32 k-points) to 3.0 min (bands at 320 k-points) on 16 vCPUs, summing to 9.8 min.", "BoltzTraP2, band interpolation and Boltzmann transport, 3 runs (18 atoms, 26 bands): from 5 s (32 irreducible k-points) to 6 s (147 irreducible k-points) on 4 vCPUs (Intel Xeon), summing to 16 s.", "Together these used 2.6 vCPU-hours."]}}